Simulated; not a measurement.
{"formula": "GaAlSb2", "space_group": "P-4m2", "property": "a dopant's or impurity's charge states, levels and formation energy", "of": {"defect": "Ge on Sb's site"}, "series": ["Guests on Sb's site in GaAlSb2 (P-4m2)", "Ge on Sb's site in different crystals"], "results": {"r²SCAN+rVV10": {"method": {"name": "r²SCAN+rVV10 supercell at one k-point, searched from several starting structures in PBEsol, corrected for its size, and set against HSE06's band edges, with the energies of the states that are stable or nearly so from a larger supercell of 96 atoms at four k-points", "program": "VASP 6.6.1 for the supercells and the alignment of the band edges, and our DFT code for the host's permittivities, gap in HSE06 and competing phases, with our own scripts for the search, the relaxations and the size correction", "known_error": "As it's run here, 23 levels of single acceptors were 0.20 eV from measured ones on average, or 48% of their mean depth, and mostly too deep. It gave no value for 1 more, which may be the harder ones. The tests of the method as it's run here weren't blind: the calculation, and our rules for which values count, were refined after results on those cases had been seen, though nothing was fitted to them. With earlier builds and no larger supercell, a blind test missed our pass mark on 15 acceptors, whose depths were 0.20 eV from measured ones on average (75% of the mean depth), and mostly too large. Formation energies were checked only for 8 interstitial 3d metals in Si, and were 0.43 eV (16%) from measured ones on average, and mostly too low.", "formation_energies": "They are VASP's, all raised by 0.03 eV, which is our DFT code's difference from it on single points at a charge of −1, each with its own elements. That is because VASP's PAW files here are lighter."}, "values": {"host_band_gap_in_HSE06_eV": 1.09, "stable_charges": [0, -1], "transition_levels": [{"charges": "0/-1", "rests_on": "a hydrogen-like model with r²SCAN's band mass", "above_valence_band_eV": 0.02, "below_conduction_band_eV": 1.07, "kind": "shallow acceptor"}], "formation_energy_with_fermi_level_at_valence_band_top_eV": {"0": 0.68, "-1": 0.7}, "formation_energy_with_fermi_level_in_mid_gap_eV": 0.15, "growth_for_these_energies": {"favours_the_defect": "most", "chemical_potentials_from_elements_at_0_K_eV": {"Ge": 0.0, "Sb": -0.41}, "in_equilibrium_with": ["elemental Ga", "elemental Ge", "solid GaSb from the Materials Project"]}}, "bader_charges": {"method": "Bader's partition of r²SCAN+rVV10's density in our DFT code, on VASP's structures and spins, in units of e. They are usually much smaller than formal charges.", "by_the_cell's_charge": {"−1": {"guest": -1.28, "atom_that_it_replaces": -1.12, "nearest_neighbours": [{"element": "Ga", "count": 2, "mean_charge": 0.38, "in_the_perfect_crystal": 0.4}, {"element": "Al", "count": 2, "mean_charge": 1.82, "in_the_perfect_crystal": 1.84}]}}}, "second_code": {"method": "Our DFT code repeated the stable states in r²SCAN+rVV10 as single points on VASP's structures and spins, with its own PAW files and its own energies of the elements. It then searched each for a lower electronic state, with the spin free and the atoms held. The structures, the band edges, any change in a larger supercell and any hydrogen-like estimate are taken from the first calculation, so those aren't checked.", "formation_energy_from_the_elements_in_mid_gap": {"VASP_eV": 0.53, "dft_eV": 0.57, "difference_as_percent": 6.4}, "search_by_charge": {"−1": "It found no state more than 0.05 eV lower."}}}, "HSE06": {"method": {"name": "HSE06 supercell at one k-point, with the atoms relaxed from where r²SCAN+rVV10 left them after a search in PBEsol, and corrected for its size, with r²SCAN+rVV10's changes of energy in a larger supercell of 96 atoms at four k-points", "program": "Our DFT code, after the semilocal runs in VASP 6.6.1, with our own scripts for the search, the relaxations and the size correction", "known_error": "As it's run here, 22 levels of single acceptors were 0.12 eV from measured ones on average, or 29% of their mean depth. It gave no value for 2 more, which may be the harder ones. The tests of the method as it's run here weren't blind: the calculation, and our rules for which values count, were refined after results on those cases had been seen, though nothing was fitted to them."}, "values": {"host_band_gap_eV": 1.09, "stable_charges": [0, -1], "transition_levels": [{"charges": "0/-1", "rests_on": "a hydrogen-like model with r²SCAN's band mass", "above_valence_band_eV": 0.02, "below_conduction_band_eV": 1.07, "kind": "shallow acceptor"}]}}, "DD-RSH-CAM": {"method": {"name": "DD-RSH-CAM supercell at one k-point, with the atoms relaxed from where r²SCAN+rVV10 left them after a search in PBEsol, and corrected for its size, with r²SCAN+rVV10's changes of energy in a larger supercell of 96 atoms at four k-points", "program": "Our DFT code, after the semilocal runs in VASP 6.6.1, with our own scripts for the search, the relaxations and the size correction", "known_error": "As it's run here, 20 levels of single acceptors were 0.53 eV from measured ones on average, or 122% of their mean depth, and mostly too deep. We count that as a miss. It gave no value for 4 more, which may be the harder ones. The tests of the method as it's run here weren't blind: the calculation, and our rules for which values count, were refined after results on those cases had been seen, though nothing was fitted to them."}, "values": {"host_band_gap_eV": 1.16, "stable_charges": [0, -1], "transition_levels": [{"charges": "0/-1", "rests_on": "a hydrogen-like model with r²SCAN's band mass", "above_valence_band_eV": 0.02, "below_conduction_band_eV": 1.14, "kind": "shallow acceptor"}]}}}, "agreement": "The functionals r²SCAN+rVV10, HSE06 and DD-RSH-CAM agree that this defect can turn negative (an acceptor level), and that it is stable at a charge of 0 and −1. A level counts here however deep it is, and needn't dope the crystal. The one level that can be compared is (0/−1): r²SCAN+rVV10, HSE06 and DD-RSH-CAM make it shallow by the same hydrogen-like model, and differ by under 1% of the gap. These results aren't independent: the hybrids start from r²SCAN+rVV10's structures and spins, or from each other's, and try no other charge, and r²SCAN+rVV10 takes HSE06's band edges.", "formation_energy_from_the_elements_in_mid_gap": {"about": "The guest comes from its element at 0 K, and any atom that it replaces returns to its own, so no compound limits their chemical potentials. The Fermi level is in the middle of HSE06's gap, and each method has its own lowest charge there. The elements have r²SCAN's structures and magnetic orders in each method, but for weak moments and moves worth under 0.05 eV, and any change that r²SCAN found in a larger supercell is added in each. Unless it's noted otherwise, the r²SCAN and rev-vdW-DF2 values are VASP's, shifted by our DFT code's difference from it on single points in r²SCAN. The HSE06 value comes from the same code and supercells as its levels, with no dispersion forces. The rev-vdW-DF2 value comes from single points in VASP on r²SCAN's structures and spins, at each charge within 0.5 eV of the lowest in r²SCAN. HSE06's and rev-vdW-DF2's formation energies haven't been checked against measurements.", "r²SCAN+rVV10": {"program": "VASP, shifted towards our DFT code", "charge": -1, "energy_eV": 0.57}, "HSE06": {"program": "our DFT code", "charge": -1, "energy_eV": 0.58, "by_charge_with_fermi_level_at_valence_band_top_eV": {"−1": 1.12}}, "rev-vdW-DF2": {"program": "VASP, shifted towards our DFT code", "charge": -1, "energy_eV": 0.31}, "agreement": {"on_the_sign": "they agree", "spread_eV": 0.27, "spread_as_percent_of_the_mean_size": 55}}, "explaining_quantities": {"about": "These are for the first supercell, and the charges that came out stable, except those whose energy is only an estimate. Each functional relaxes from the last one's structure, and stops once it's predicted to gain under 8 meV more (16 in r²SCAN, after its first step), so distances may be a few hundredths of an Å off its own minimum, or still the last one's. One k-point can split bonds that should be equal, by as much as 6% for a soft centre in a narrow gap, and so a splitting of that size doesn't show a real distortion. A guest's move off its site may be false too. Orbitals are Kohn–Sham ones at the supercell's one k-point, which misses the band edges, and count from that functional's own valence-band top with no correction for the cell's charge, so they aren't transition levels. The nearest atoms needn't all be bonded.", "host_band_edges_on_r²SCAN+rVV10's_structure_with_the_mean_potentials_aligned": {"r²SCAN+rVV10": {"valence_band_top_eV": 0.0, "conduction_band_bottom_eV": 0.73}, "HSE06": {"valence_band_top_eV": -0.23, "conduction_band_bottom_eV": 0.86}}, "host_static_permittivity_in_r²SCAN_principal_values": [13.6, 13.6, 13.6], "r²SCAN+rVV10": {"moments_and_shares": "within VASP's atomic spheres", "nearest_atoms_of_the_replaced_atom_Å": {"Ga": [2.65, 2.65], "Al": [2.66, 2.66]}, "by_charge": {"-1": {"no_atom_moved_in_this_functional": true, "nearest_atoms_Å": {"Ga": [2.45, 2.46], "Al": [2.48, 2.48]}, "guest_off_its_site_Å": 0.02, "largest_move_of_a_host_atom_Å": 0.21, "the_cell's_moment_μB": 0, "highest_filled_orbital": {"eV": -0.07, "percent_on_the_guest": 5}, "lowest_empty_orbital": {"eV": 1.5, "percent_on_the_guest": 1}}}}, "HSE06": {"moments_and_shares": "Hirshfeld's and Voronoi's, in our DFT code", "nearest_atoms_of_the_replaced_atom_Å": {"Ga": [2.65, 2.65], "Al": [2.66, 2.66]}, "by_charge": {"-1": {"no_atom_moved_in_this_functional": true, "nearest_atoms_Å": {"Ga": [2.46, 2.46], "Al": [2.47, 2.48]}, "guest_off_its_site_Å": 0.02, "largest_move_of_a_host_atom_Å": 0.21, "the_cell's_moment_μB": 0, "highest_filled_orbital": {"eV": -0.11, "percent_on_the_guest": 4}, "lowest_empty_orbital": {"eV": 1.87, "percent_on_the_guest": 1}}}}, "DD-RSH-CAM": {"moments_and_shares": "Hirshfeld's and Voronoi's, in our DFT code", "nearest_atoms_of_the_replaced_atom_Å": {"Al": [2.65, 2.65], "Ga": [2.66, 2.66]}, "by_charge": {"-1": {"no_atom_moved_in_this_functional": true, "nearest_atoms_Å": {"Ga": [2.46, 2.46], "Al": [2.47, 2.47]}, "guest_off_its_site_Å": 0.02, "largest_move_of_a_host_atom_Å": 0.21, "the_cell's_moment_μB": 0, "highest_filled_orbital": {"eV": -0.09, "percent_on_the_guest": 4}, "lowest_empty_orbital": {"eV": 1.86, "percent_on_the_guest": 1}}}}}, "structure": {"host": {"relaxed_in": "r²SCAN+rVV10", "relaxed_by": "our DFT code", "cell": {"a": 4.338, "c": 6.129}, "sites": [["Ga", "1a", 0, 0, 0], ["Al", "1c", 0.5, 0.5, 0.5], ["Sb", "2g", 0, 0.5, 0.2487]], "starting_structure": "an ordered model of a disordered alloy, made by putting other elements into a structure from the Materials Project or the Crystallography Open Database and relaxing it with the learned potential PET-OMat"}, "defect_in_r²SCAN+rVV10": {"supercell_vectors_Å": [[-4.338, -8.677, -6.129], [4.338, -8.677, 6.129], [-8.677, 4.338, 6.129]], "the_16_nearest_atoms_from_the_guest_by_charge_Å": {"-1": [["Ga", 0.0, -2.0, -1.42], ["Ga", 0.0, 2.01, -1.41], ["Al", 2.03, 0.0, 1.42], ["Al", -2.03, 0.01, 1.42], ["Sb", 2.16, -2.14, 3.02], ["Sb", -2.16, -2.13, 3.03], ["Sb", 2.17, 2.14, 3.02], ["Sb", -2.13, -2.16, -3.04], ["Sb", -2.17, 2.15, 3.03], ["Sb", 2.13, -2.16, -3.04], ["Sb", -2.13, 2.17, -3.04], ["Sb", 2.13, 2.17, -3.04], ["Sb", 0.0, -4.3, -0.04], ["Sb", 4.31, 0.0, -0.01], ["Sb", 0.0, 4.31, -0.04], ["Sb", -4.32, 0.01, 0.0]]}}}, "notes": {"on all the methods": ["Charges from +1 to −1 were calculated, in a supercell of 48 atoms whose images lie 11.5 Å apart. There, at one mean-value k-point, away from Γ, VASP relaxed 16 defect structures with PBEsol, and then, with r²SCAN+rVV10, the best at each charge that the defect held. A relaxation stops, often at its first step in the second functional, once it is predicted to gain under 4 meV more in the first or 8 meV in the second (16 after its first step), and that gain is counted. One that runs out of steps may have up to 50 meV left. The size correction (after Kumagai and Oba) uses a static permittivity of 13.6. Of the structures in PBEsol, 4 began from random distortions, at a charge of −1. Where PBEsol left other forms near the best there, the lowest few were relaxed in r²SCAN+rVV10 too. That stage found no clearly lower state that is counted.", "Only the nearest neighbours are listed, so longer bonds may be left out.", "Every value leaves out spin–orbit coupling, which in r²SCAN+rVV10 narrows the host's gap by 0.21 eV (28%).", "The host was relaxed with its symmetry kept. On a coarser k-mesh that both codes took, VASP's gap with the supercell's PAW files differs from our DFT code's in HSE06 by +0.032 eV (+2.9%), and in DD-RSH-CAM by +0.132 eV (+11.2%). The conduction-band bottom is set by our DFT code's gap, so depths below it from VASP's cells would change by as much against VASP's own.", "DD-RSH-CAM's share of exact exchange comes from the electronic permittivity in r²SCAN, and wasn't made self-consistent. Fitted to the screening in the random-phase approximation on r²SCAN's bands, its inverse range is 1.15 Å⁻¹.", "The search can still miss a lower structure. In 91 settled defects of a random sample, twelve further random starting structures at each charge that they held lowered the least energy at some Fermi level by over 0.1 eV in 11, in r²SCAN's first supercell. The median of those falls was 0.4 eV (17% of the gap), and the largest 1.9 eV. Counting unstable charges too, 27 of 424 states fell by over 0.1 eV. This record's values include no such further random structures.", "To scale any error here, 0.1 eV is 9.1% of this crystal's gap in HSE06. The tests and other runs of ours that the methods' notes cite mostly used earlier builds of the programs."], "on r²SCAN+rVV10": ["Aligned by the mean electrostatic potential, HSE06's valence-band top lies 0.23 eV below r²SCAN+rVV10's, and its conduction-band bottom 0.13 eV above r²SCAN+rVV10's, whose gap is 0.73 eV with the supercell's settings. Unless it is said below, a deep level stays put while those edges move, so its depth changes by that edge's shift.", "With r²SCAN+rVV10, VASP also relaxed the states that are stable or nearly so in a larger supercell, of 96 atoms whose images lie 15.0 Å apart, and corrected them likewise. That changed their energies by −0.02 eV at −1. In that cell they and the perfect crystal were last relaxed with four k-points in place of one, which by itself changed their energies by up to 0.01 eV. The results include those changes, while the structures are the first cell's. Any other charge takes the change of the nearest one that was repeated. Counting from the valence-band top, the first cell alone gave (0/−1) shallow, about 0.022 eV from the valence-band top by a hydrogen-like model.", "The level (0/−1) is shallow: no deeper state of its hole was found by a search that began in PBEsol, and a hydrogen-like model with a calculated band mass of 0.3 free-electron masses binds it by roughly 0.022 eV.", "At a charge of −1, it has 2 Ga at 2.46 Å and 2 Al at 2.48 Å, where Sb had 2 Ga at 2.65 Å and 2 Al at 2.66 Å.", "These energies put the crystal 4 meV per atom above its competing phases of other formulas, which is within the functional's error, so it is taken as level with them, which narrows the chemical potentials' range or fixes them.", "With the Fermi level less than 0.40 eV below the conduction-band bottom its energy is below zero, so it would form until it had pushed the Fermi level back.", "The chemical potentials rest on energies at 0 K in r²SCAN+rVV10, by our DFT code, of the elements, the host and any competing phases, each relaxed within its symmetry and searched for lower magnetic states in small cells. Those phases were picked from lists of known and predicted crystals by earlier calculations and learned potentials' estimates, so one may have been missed. Unmeasured cells that seem to be only the host with a little of the guest weren't counted."], "on HSE06": ["Our DFT code then relaxed the perfect cell and two of the defect's structures in HSE06, on the same lattice but without dispersion forces. The perfect cell's atoms moved by up to 0.01 Å, which gained 0.00 eV, and the defect's structures were given the same moves beforehand. The valence-band top and the gap of 1.09 eV are HSE06's by our DFT code for the crystal's own cell, whose atoms were relaxed likewise, but on a k-mesh and with its symmetry kept. That hardly changed the gap.", "At each structure's end our DFT code searched for a lower electronic state, with the net spin free. The atoms were held in that search, so it can miss a state that is lower only once they have moved. For the states that count it found none more than 0.03 eV lower.", "With r²SCAN+rVV10, VASP also relaxed the states that are stable or nearly so in a larger supercell, of 96 atoms whose images lie 15.0 Å apart, and corrected them likewise. That changed their energies by −0.02 eV at −1. In that cell they and the perfect crystal were last relaxed with four k-points in place of one, which by itself changed their energies by up to 0.01 eV. HSE06 wasn't run in that cell, and its energies at those charges are given the same changes. Any other charge takes the change of the nearest one that was repeated.", "As the Fermi level rises through the gap, the defect's charge goes from 0 to −1. (0/−1) is shallow: no deeper state of its hole was found, and a hydrogen-like model with a calculated band mass of 0.3 free-electron masses binds it by roughly 0.022 eV. No positive state was found to be stable in the gap.", "Counting from the valence-band top, the study from r²SCAN+rVV10's energies, in the same gap, has (0/−1) shallow, about 0.022 eV from the valence-band top by a hydrogen-like model.", "At a charge of −1, it has 2 Ga at 2.46 Å and 2 Al at 2.47 Å, where Sb had 2 Ga at 2.65 Å and 2 Al at 2.66 Å.", "In HSE06 some of the charge is in a band at a charge of 0, so that state is left out.", "The defect's own relaxation in HSE06 gained 0.00 eV at −1.", "These further numbers aren't settled. A state at a charge of 0 isn't counted, since some of the charge is in a band. If it is counted, then by HSE06's own states, at 0 and −1, (0/−1) lies 0.10 eV above the valence-band top. The energy of so spread a hole depends on the cell. At its one k-point, the perfect crystal's highest filled level lies 0.19 eV below the valence-band top, and the hole gains up to 0.09 eV by exchange with itself.", "A shallow level's depth isn't the hybrid's own, since the model takes the mass and permittivity that the study in r²SCAN used."], "on DD-RSH-CAM": ["Our DFT code then relaxed the perfect cell and two of the defect's structures in DD-RSH-CAM, on the same lattice but without dispersion forces. The perfect cell's atoms moved by up to 0.02 Å, which gained 0.02 eV, and the defect's structures were given the same moves beforehand. The valence-band top and the gap of 1.16 eV are DD-RSH-CAM's by our DFT code for the crystal's own cell, whose atoms were relaxed likewise, but on a k-mesh and with its symmetry kept. That narrowed the gap by 0.01 eV. DD-RSH-CAM's share of exact exchange falls from 100% at short range to 8% at long range, which is the inverse of the crystal's electronic permittivity, and is half way between at 0.4 Å.", "At each structure's end our DFT code searched for a lower electronic state, with the net spin free. The atoms were held in that search, so it can miss a state that is lower only once they have moved. For the states that count it found none more than 0.03 eV lower.", "With r²SCAN+rVV10, VASP also relaxed the states that are stable or nearly so in a larger supercell, of 96 atoms whose images lie 15.0 Å apart, and corrected them likewise. That changed their energies by −0.02 eV at −1. In that cell they and the perfect crystal were last relaxed with four k-points in place of one, which by itself changed their energies by up to 0.01 eV. DD-RSH-CAM wasn't run in that cell, and its energies at those charges are given the same changes. Any other charge takes the change of the nearest one that was repeated.", "As the Fermi level rises through the gap, the defect's charge goes from 0 to −1. (0/−1) is shallow: no deeper state of its hole was found, and a hydrogen-like model with a calculated band mass of 0.3 free-electron masses binds it by roughly 0.022 eV. No positive state was found to be stable in the gap.", "Counting from the valence-band top, the study from r²SCAN+rVV10's energies, in HSE06's gap of 1.1 eV, has (0/−1) shallow, about 0.022 eV from the valence-band top by a hydrogen-like model.", "At a charge of −1, it has 2 Ga at 2.46 Å and 2 Al at 2.47 Å, where Sb had 2 Al at 2.65 Å and 2 Ga at 2.66 Å.", "In DD-RSH-CAM some of the charge is in a band at a charge of 0, so that state is left out.", "The defect's own relaxation in DD-RSH-CAM gained 0.00 eV at −1.", "These further numbers aren't settled. A state at a charge of 0 isn't counted, since some of the charge is in a band. If it is counted, then by DD-RSH-CAM's own states, at 0 and −1, (0/−1) lies 0.16 eV above the valence-band top. The energy of so spread a hole depends on the cell. At its one k-point, the perfect crystal's highest filled level lies 0.19 eV below the valence-band top, and the hole gains up to 0.14 eV by exchange with itself.", "A shallow level's depth isn't the hybrid's own, since the model takes the mass and permittivity that the study in r²SCAN used."]}, "run_times": ["HSE06 single point, with a search for lower states, in our DFT code (48 atoms): 128 s on 8 vCPUs (AMD EPYC).", "HSE06 relaxation, with a search for lower states, in our DFT code, 3 runs (48 atoms): 73 to 185 s each on 8 vCPUs (AMD EPYC).", "HSE06 band edges of the host in our DFT code (4 atoms): 7 s on 16 vCPUs (AMD EPYC).", "HSE06 relaxation of the host's own cell in our DFT code (4 atoms): 20 s on 8 vCPUs (Intel Xeon).", "HSE06 band edges of the host in our DFT code (4 atoms): 28 s on 8 vCPUs (Intel Xeon).", "DD-RSH-CAM single point, with a search for lower states, in our DFT code (48 atoms): 149 s on 8 vCPUs (AMD EPYC).", "DD-RSH-CAM relaxation, with a search for lower states, in our DFT code, 3 runs (48 atoms): 109 to 315 s each on 8 vCPUs (AMD EPYC, Intel Xeon).", "DD-RSH-CAM band edges of the host in our DFT code (4 atoms): 7 s on 16 vCPUs (AMD EPYC).", "DD-RSH-CAM relaxation of the host's own cell in our DFT code (4 atoms): 11 s on 8 vCPUs (AMD EPYC).", "DD-RSH-CAM band edges of the host in our DFT code (4 atoms): 43 s on 8 vCPUs (Intel Xeon).", "HSE06 single point of a reference in our DFT code, 2 runs (2 atoms): 16 to 18 s each on 8 vCPUs (AMD EPYC).", "r²SCAN+rVV10 single point, with a search for lower states, in our DFT code, 2 runs (48 atoms): 41 to 51 s each on 8 vCPUs (AMD EPYC).", "r²SCAN+rVV10 single point of a reference in our DFT code, 2 runs (2 atoms): 5 s each on 8 vCPUs (Intel Xeon)."]}